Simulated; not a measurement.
{"formula": "YRh8P2", "space_group": "C2/m", "property": "optical response and colour of a metal", "method": {"name": "r²SCAN", "program": "dft", "known_error": "In our tests on 21 metals, its reflectance near 633 nm missed the measured one by 4 percentage points in the median, but by 19 to 28 in copper, TiN and AuAl₂, and in an earlier test by 38 in VN."}, "notes": ["The spectrum is that of independent particles, without local fields or spin–orbit coupling. The free electrons' damping isn't calculated, but taken as 0.1 eV. The transitions between bands are smeared by 0.1 eV, and their lifetimes, which would smooth peaks and dips, are left out.", "A reflectance is a flat surface's at normal incidence, and the colour is that of its mirror reflection in daylight. They and ε are means over polarisations. The film is free-standing and has that mean ε, and the sunlight is AM1.5G. The sphere is far smaller than the wavelength, and a value for a range is a mean over photon energy.", "The lowest plasmon is taken as the first energy at which ε₁ rises through zero with an ε₂ under 2, or under 5 if that zero is sharp. The strongest peak of energy loss can lie far higher. Over 8 eV ε₁ often grazes zero, so the plasmon can be many eV wide, and another zero could have counted. Its energy hasn't been tested against measurement."], "structure": {"cell": {"a": 11.495, "b": 3.917, "c": 8.985, "beta": 126.6}, "sites": [["Y", "2a", 0, 0, 0], ["Rh", "4i", 0.0299, 0, 0.3738], ["Rh", "4i", 0.2573, 0, 0.8976], ["Rh", "4i", 0.3191, 0, 0.6493], ["Rh", "4i", 0.343, 0, 0.3597], ["P", "4i", 0.436, 0, 0.1976]], "relaxed_in": "r²SCAN", "starting_structure": "a calculated one from the Open Quantum Materials Database"}, "values": {"unscreened_plasma_energy_of_free_electrons_eV": 3.52, "least_unscreened_plasma_energy_over_polarisations_eV": 2.45, "polarisation_of_plasmon_and_onset": "in the direction in which the crystal conducts best", "lowest_plasmon_eV": 19.02, "interband_onset_eV": null, "reflectance_percent": {"450 nm": 61, "550 nm": 67, "633 nm": 67, "650 nm": 67}, "permittivity_at_633_nm": {"ε1": -12, "ε2": 28}, "interband_ε2": {"0.5 eV": 123, "0.75 eV": 88, "1 eV": 65, "1.25 eV": 49, "1.5 eV": 39, "2 eV": 27, "3 eV": 14, "5 eV": 6.3}, "plasmonic_quality_−ε1/ε2_at_633_nm": 0.42, "colour_CIELAB": {"L*": 85, "a*": -1, "b*": 4, "C*": 4}, "sunlight_absorbed_by_an_opaque_piece_percent": 31, "daylight_through_a_10_nm_film_percent": 17, "width_of_hyperbolic_range_eV": 0.0, "absorption_of_a_small_sphere_in_water_um2_per_um3": {"400 to 700 nm": 14, "700 to 1350 nm": 3.1}, "mean_interband_ε2_from_800_to_2500_nm": 69}, "ground_state": {"method": "r²SCAN", "program": "dft", "energy_above_hull_meV_per_atom": 65, "magnetic_order": "none"}, "notes_on_the_results": {"notes": ["The free electrons' plasma energy is 3.52 eV (4.0 at 8° from a, 3.9 along b and 2.4 nearly perpendicular to the ab plane). The plasmon is given for light polarised in the direction in which the crystal conducts best. That polarisation's ε₁ first rises through zero at 6.90 eV, but with an ε₂ of 4.6 that is too damped to count as a plasmon. With such a loss a zero counts only if its width is under a fifth of its energy, and this one's width is 5.81 eV. The lowest zero that is sharp, or has little loss, is the plasmon at 19.02 eV.", "For light polarised in the direction in which the crystal conducts best, the ε₂ of the transitions between bands is already over 1 at 0.3 eV, the lowest energy that is looked at, so no onset is given. A clear window, in which it stays under 1 just above the plasmon, is looked for only where the plasmon lies under 5 eV.", "At 633 nm, depending on the polarisation, the reflectance runs from 64 to 71%, a contrast of 6 points by the unrounded values.", "The absorption of a small sphere of it in water has no strong, clear peak between 0.5 and 5 eV, but rises to 82 μm² per μm³ by 5 eV. The sphere's plasmon needs ε₁ near −3.5 and a small ε₂.", "From 6.21 eV to 8 eV, the highest that is looked at, ε₁ is negative for one polarisation and positive for another, and that is the widest of several such stretches. But to count as hyperbolic it has to be larger in size than ε₂ in both, and no such range is 0.05 eV wide. Within that stretch it comes nearest at 6.84 eV, where ε is −0.89 + 4.9i at 51° from a and 0.79 + 4.3i at 15° from c."]}, "run_times": {"this_property": ["r²SCAN single point with independent-particle optics (11 atoms, 384 k-points, 96-point k-mesh for the optics, 176 bands, k·p interpolation between the k-points): 39 s on 16 vCPUs (AMD EPYC)."]}}